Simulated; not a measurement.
{"formula": "Cs2Ge2Se5", "space_group": "C2/c", "property": "relaxed structure and formation energy", "method": {"name": "r²SCAN+rVV10", "program": "dft"}, "notes": ["A learned potential took the relaxation's first steps, and DFT finished it. No distortion of lower symmetry was looked for, except any that an order of spins or orbitals brings, so the crystal may be unstable against one.", "The hull is built from a list of measured and predicted phases of these elements, in the same method. Most of those were relaxed by a learned potential and then loosely by DFT, which in a few left the potential's cell as it was.", "A label such as Cs1 counts that element's sites, in the structure's order.", "The formation energy is relative to bcc Cs, diamond Ge and trigonal Se.", "Our list of phases has no other structure of this formula, so none was compared.", "The gap in r²SCAN+rVV10 is typically 20 to 30% too narrow, by our tests."], "structure": {"cell": {"a": 16.296, "b": 16.477, "c": 9.784, "beta": 107.92}, "sites": [["Cs", "8f", 0.1342, 0.0703, 0.1366], ["Cs", "8f", 0.1528, 0.364, 0.3851], ["Ge", "8f", 0.0658, 0.2034, 0.6218], ["Ge", "8f", 0.108, 0.3701, 0.9046], ["Se", "4e", 0, 0.5451, 0.25], ["Se", "4e", 0, 0.8861, 0.25], ["Se", "8f", 0.0444, 0.2828, 0.0384], ["Se", "8f", 0.1157, 0.1282, 0.4705], ["Se", "8f", 0.177, 0.284, 0.7746], ["Se", "8f", 0.2105, 0.4442, 0.0642]], "relaxed_in": "r²SCAN+rVV10", "before_relaxation": {"source": "a calculated one from the Open Quantum Materials Database", "space_group": "C2/c", "cell": {"a": 16.945, "b": 17.097, "c": 10.013, "beta": 104.66}, "sites": [["Cs", "8f", 0.131, 0.077, 0.1255], ["Cs", "8f", 0.155, 0.3678, 0.3787], ["Ge", "8f", 0.0653, 0.2038, 0.6174], ["Ge", "8f", 0.1013, 0.3662, 0.8958], ["Se", "4e", 0, 0.5507, 0.25], ["Se", "4e", 0, 0.882, 0.25], ["Se", "8f", 0.0385, 0.2822, 0.0356], ["Se", "8f", 0.1195, 0.1258, 0.4763], ["Se", "8f", 0.1695, 0.2833, 0.7625], ["Se", "8f", 0.1989, 0.4398, 0.0428]]}}, "values": {"formation_energy_eV_per_atom": -0.845, "energy_above_hull_meV_per_atom": 0, "cohesive_energy_eV_per_atom": 3.42, "band_gap_eV": 2.1, "gap_is_direct": false, "least_direct_gap_eV": 2.12, "density_g_per_cm3": 4.28, "volume_Å3_per_atom": 34.72, "magnetic_order": "none", "dimensions_of_bonding": 3, "is_polar": false, "nearest_neighbours_Å": {"Ge–Se": 2.26, "Cs–Se": 3.5}, "neighbours": {"Cs1": "9 Se at 3.50 to 4.09 Å and 1 Ge at 4.09 Å", "Cs2": "9 Se at 3.57 to 4.33 Å and 1 Ge at 4.05 Å [1 more Se at 5.16 Å]", "Ge1 and Ge2": "4 Se at 2.26 to 2.40 Å [GeSe₄ tetrahedron, angles 103 to 113°]", "Se1": "2 Ge at 2.39 Å (108° apart) and 2 Cs at 3.85 Å", "Se2": "2 Ge at 2.39 Å (104° apart) and 4 Cs (2 at 3.81 and 2 at 4.09 Å)", "Se3": "2 Ge at 2.38 and 2.39 Å (110° apart) and 3 Cs (1 at 3.57, 1 at 3.76 and 1 at 3.80 Å)", "Se4": "1 Ge at 2.26 Å and 5 Cs at 3.50 to 4.06 Å", "Se5": "2 Ge at 2.37 and 2.40 Å (106° apart) and 3 Cs (1 at 3.79, 1 at 3.94 and 1 at 4.33 Å)", "Se6": "1 Ge at 2.26 Å and 4 Cs at 3.59 to 3.84 Å"}, "shortest_distances_of_other_pairs_Å": {"Ge–Ge": 3.77}, "lowest_mixture_of_other_formulas": [{"formula": "CsGeSe3", "space_group": "Cc", "share_of_atoms": 0.556, "formation_energy_eV_per_atom": -0.769, "structure_is_by_analogy": true}, {"formula": "CsGeSe2", "space_group": "Pnma", "share_of_atoms": 0.444, "formation_energy_eV_per_atom": -0.883, "structure_is_from": "Alexandria"}], "energy_above_that_mixture_meV_per_atom": -25}, "measured": ["Measured on Cs4Ge4Se10 (monoclinic): density 4.26 g/cm³ (calculated from X-ray cell)."], "notes_on_the_results": {"notes": ["Through its 4 Se, each Ge shares corners with 3 Ge (Ge–Se–Ge 104 to 110°). That count leaves out Cs.", "The CsGeSe₃ in the mixture lies 8 meV per atom below a measured form, which is in space group Pna2_1 (COD 4002868).", "The relaxed crystal is itself among the listed phases, one from OQMD.", "No moments survive from a start with parallel spins.", "The band gap is indirect, from a point near k = (0.09, 0, −0.43) to Γ. At their nearest, the two edges' k-points lie 0.28 Å⁻¹ apart. The least direct gap lies at Γ. Here k is in the reciprocal axes of the conventional cell."], "on_the_method": {"known_error": "On compounds with a large volume per atom in our tests, it missed measured formation enthalpies by 0.06 eV per atom and volumes by 1.7% on average. Its competing phases and elements may have used any of our builds. Put on one zero, their energies agreed within 0.13 meV per atom in nine of ten, but about one magnetic run in fifty ended in another state."}}, "run_times": {"relaxation_and_ground_state": ["The learned potential PET-MAD, first guess at the structure, which DFT may not use (36 atoms): 12 s on 4 vCPUs (Intel Xeon).", "r²SCAN+rVV10 single point, 2 runs (36 atoms): 35 s (8 k-points, spin-polarised) and 66 s (36 k-points) on 16 vCPUs (Intel Xeon).", "r²SCAN+rVV10 relaxation (36 atoms, 8 k-points, 7 steps): 26 s on 16 vCPUs (AMD EPYC).", "r²SCAN+rVV10 single point with band energies, 3 runs (36 atoms, 12 k-points): from 15 s (bands at 10 k-points) to 31 s (bands at 50 k-points) on 16 vCPUs, summing to 75 s.", "Together these used 55 vCPU-minutes."]}}